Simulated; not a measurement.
{"material": "amorphous Ga₀.₆Zr₀.₄O₁.₇ on 4H-SiC", "family": "amorphous insulators on GaN and silicon carbide", "design": {"channel": "4H-SiC", "host": "Ga", "guest": "Zr", "share": 0.4, "nitrogen": 0}, "what": "band alignment of amorphous Ga₀.₆Zr₀.₄O₁.₇ on 4H-SiC(0001)", "method": "The line-up is the mean of 10 stacks in r²SCAN, and the insulator's edges are the median of 6 vibrating cells in dielectric-dependent PBE0. All were quenched with the learned potential PET-MAD. The channel's edges are HSE06's, with spin–orbit coupling. The code is our DFT code, but for the channel's lattice and spin–orbit shift and the permittivity, which are VASP's. The interfaces are abrupt, with no interlayer. A stack has a gap if r²SCAN gives it over 0.3 eV at its one k-point. The others are averaged in, and the barriers are unsound if they are the majority. The optical permittivity is from r²SCAN in VASP.", "check_against_measurements": {"summary": "Barriers for holes were compared with 18 photoemission values from three groups, mostly of simple oxides on GaN. A change of insulator within one group's values was 0.63 eV off, against 1.03 eV for predicting no change, but among the metal oxides alone it was hardly better than predicting no change. Barriers for electrons failed the same check (1.6 eV off, no better than no change), and oxynitrides, the interface's own dipole and the other properties are unchecked.", "properties": {"barrier for holes": {"bar": "missed, with an error in a change of 0.63 eV, where 0.5 was allowed and predicting no change gives 1.03", "least_change_taken_as_resolved": "0.65 eV"}}, "failed": {"barrier for electrons": "an error in a change of 1.63 eV, against a bar of 0.50 and 1.60 for predicting no change"}}, "known_limit": "Against 12 measured cases on GaN and SiC, ten of this method's conduction edges were within about 0.8 eV, as often high as low. MgO's was about 3 eV too low, and that of an oxide of Al and Ti 1.5 eV too high. So a change in the barrier for electrons between insulators was no better than predicting none.", "caveats": ["By our own rule, a cell is partly crystallised if its cations' strongest Bragg peak is over half a perfect crystal's. Glassy ones have 0.15 to 0.4 of it, and some lie between.", "The hybrid's gaps of these glasses can miss those of real films by about 2 eV either way. Silica's is 9.9 eV against a measured 8.9 (Afanas'ev and Stesmans, 2000), and MgO's barriers on GaN are 2.3 eV for holes and 0.1 for electrons, against a measured 1.2 and 2.8 (Supardan and colleagues, 2019)."], "percent_of_stacks_with_a_gap": 100.0, "channel_gap_ev": 3.137, "values": {"electron_barrier_ev": -0.067, "hole_barrier_ev": 2.218, "insulator_gap_ev": 5.288, "density_g_cm3": 5.076, "optical_permittivity": 3.842}, "standard_errors_of_sampling": {"electron_barrier_ev": 0.095, "hole_barrier_ev": 0.094, "insulator_gap_ev": 0.082, "density_g_cm3": 0.072, "optical_permittivity": 0.059}, "partly_crystallised_but_counted_with_the_rest": {"stacks": "0 of 10", "cells_of_the_glass": "0 of 6"}, "definitions": "The barrier for holes is the channel's valence edge less the insulator's, and that for electrons is the insulator's conduction edge less the channel's. By our own rule, the glass's valence edge passes over one filled level for every 20 anions, which in oxides usually puts it 0.2 to 0.7 eV under the highest, and with nitrogen can put it further. Its conduction edge passes over up to as many empty levels that are spread over fewer than ten atoms.", "run_times": ["r²SCAN and HSE06 on the channel's crystal in our DFT code (8 atoms): 8 s on 16 vCPUs (Intel Xeon).", "melt, quench and vibrations of the glass with PET-MAD, 6 runs (108 atoms): 845 to 2,530 s each on 4 vCPUs (AMD EPYC, Intel Xeon).", "r²SCAN relaxation of the glass in our DFT code, 6 runs (108 atoms): 100 to 278 s each on 16 vCPUs (AMD EPYC, Intel Xeon).", "levels of the glass in our DFT code, once with HSE06 and twice with dielectric-dependent PBE0, 6 runs (108 atoms): 224 to 487 s each on 16 vCPUs (AMD EPYC, Intel Xeon).", "melt and quench of the insulator on the channel with PET-MAD, 10 runs (288 atoms): 808 to 1,857 s each on 16 vCPUs (AMD EPYC, Intel Xeon).", "r²SCAN relaxation of the stack in our DFT code, 10 runs (384 atoms): 183 to 539 s each on 16 vCPUs (AMD EPYC, Intel Xeon)."]}